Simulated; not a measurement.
{"material": "ZrC on GaP(001)", "family": "semiconductors under one contact", "design": {"semiconductor": "GaP", "face": "(001)", "contact": "ZrC"}, "name": "ZrC on GaP(001)", "semiconductor": "GaP", "semiconductor_face": "(001)", "contact": "ZrC", "contact_structure": "rock salt", "contact_space_group": "Fm-3m", "spin": "none, so any magnetic order is left out", "terminating_element": null, "segregated_element": null, "method": "Periodic cells of alternating semiconductor and contact, each with two interfaces and its own orientation of the contact, which takes the strain. The learned potential PET-MAD chose each cell's endings and arrangement. Our DFT code then relaxed all but the semiconductor's middle in r²SCAN (PAW, 480 eV). A barrier joins r²SCAN's Fermi level to the bulk's HSE06 band edges through the electrostatic potential in that middle, with spin–orbit coupling in the valence edge. It and the interface energy are means of the cell's two interfaces. The interface energy is against the bulk semiconductor and the strained contact, whose strain energy is the learned potential's, at the chemical potentials given, which are in the middle of any range that is left free, and against the pure element for any added atoms. That with no reservoir has each cell at the potentials that favour it least, of those that the two crystals allow. A relaxation has settled once its forces are under 0.12 eV/Å and the next step promises under 0.03 eV, or once they are under 0.35 eV/Å and two steps have gained under 0.03 eV.", "check_against_measurements": {"summary": "The calculated electron barriers were compared with 84 published values, for cleanly laid metals and a few silicides on 16 semiconductors, and their difference between two semiconductors under one contact was 0.42 eV off (root mean square), or 0.38 eV without two partly finished cases. Diamond, SiC, GaN and ZnO were then set aside, as their barriers had been 0.6 to 1.2 eV off in separate checks of changing the contact, and on the other eleven it was 0.30 eV off, against 0.58 eV for predicting none, with barriers that were 0.16 eV too low on average, and nearly 0.4 eV on ZnS, ZnTe and CdTe. The difference between two contacts on one III–V crystal was worse than predicting none, and so was that between two nitrides or other such compounds on Si or Ge. On Ge, counting a later comparison, six of the seven contacts that were calculated under 0.35 eV measure 0.49 to 0.60. The ordered alloys, InAs, GaSb, AlSb, AlP, BP, BAs, BeTe, CdSe, the polar faces of CdS, compound contacts on any of these but Si and Ge, hole barriers, interface energies and the effect of changing the face are unchecked.", "properties": {"electron barrier": {"bar": "missed, with an error in a change of 0.42 eV, against a bar of 0.40 and 1.50 for predicting no change, once two partly finished cases are counted", "least_change_taken_as_resolved": "0.45 eV"}}, "failed": {"a barrier's change between two contacts on one III–V crystal": "an error in a change of 0.22 eV, against a bar of 0.40 and 0.17 for predicting no change", "a barrier's change between two nitrides or other such compounds on Si or Ge": "an error in a change of 0.36 eV, against a bar of 0.40 and 0.26 for predicting no change"}}, "notes": ["with one cell, the barrier is that of the arrangement found, and another search could give a different one", "every interface is clean and at 0 K; the search lets the outer 3 to 4 Å of each crystal mix, which for a reactive metal can take up most or all of the contact, as that may be only 11 Å thick", "the search is short and can miss the lowest arrangement, and the barriers have no image lowering or band bending", "the k-mesh is shifted to leave out the zone's centre, so states at a band's very edge aren't sampled; a negative barrier means that the Fermi level lies in the band, and its size is rough", "VASP supplied the band edges' small steps from the k-mesh to the true extrema, and the spin–orbit shift"], "caution": "Some of these results are doubtful; see the notes after them.", "electron_barrier_eV": 0.97, "hole_barrier_eV": 1.26, "hse06_band_gap_eV": 2.23, "interface_energy_J_per_m2": 0.03, "interface_energy_with_no_reservoir_J_per_m2": 1.24, "values_are": "means over the cells", "cells_without_a_result": 0, "barrier_standard_error_eV": 0.14, "barrier_standard_error_is": "from the 0.14 eV by which such a contact's cells usually scatter", "chemical_potentials_against_the_elements_eV": {"Ga": -0.53, "P": -0.53, "Zr": -1.07, "C": -1.07}, "cells": [{"contact_face": "(100)", "contact_strains_percent": [3.5, 3.5], "area_angstrom2": 59.4, "formula": "C24Ga32P37Zr30", "electron_barrier_eV": 0.97, "hole_barrier_eV": 1.26, "interface_energy_J_per_m2": 0.03, "rough_electron_barriers_at_the_semiconductors_upper_and_lower_faces_from_the_field_in_its_middle_eV": [1.07, 0.87], "k_mesh": [4, 4, 1], "largest_force_eV_per_angstrom": 0.063, "relaxation_settled": true, "thickest_mixed_layer_angstrom": 0.0, "contact_atoms": 54, "contact_atoms_over_3.6_angstrom_from_the_semiconductors": 33, "structure_from_the_learned_potential": {"lattice_angstrom": [[7.707, 0.0, 0.0], [0.0, 7.707, 0.0], [0.672, -2.412, 36.198]], "species": ["Zr", "Zr", "Zr", "C", "Zr", "Zr", "C", "C", "C", "C", "Zr", "C", "Zr", "C", "Zr", "Zr", "Zr", "P", "P", "P", "P", "P", "Ga", "Ga", "Ga", "Ga", "P", "P", "P", "P", "Ga", "Ga", "Ga", "Ga", "P", "P", "P", "P", "Ga", "Ga", "Ga", "Ga", "P", "P", "P", "P", "Ga", "Ga", "Ga", "Ga", "P", "P", "P", "P", "Ga", "Ga", "Ga", "Ga", "P", "P", "P", "P", "Ga", "Ga", "Ga", "Ga", "P", "P", "P", "P", "Ga", "Ga", "Ga", "Ga", "P", "P", "P", "P", "Ga", "Ga", "Ga", "Ga", "P", "P", "P", "P", "C", "Zr", "Zr", "Zr", "Zr", "Zr", "C", "C", "C", "C", "C", "C", "Zr", "Zr", "Zr", "Zr", "Zr", "Zr", "Zr", "Zr", "Zr", "Zr", "C", "C", "C", "C", "C", "Zr", "Zr", "Zr", "Zr", "Zr", "C", "C", "C", "C", "C"], "cartesian_positions_angstrom": [[5.877, 1.774, -14.164], [7.462, 6.4, -14.15], [4.296, 4.844, -14.147], [2.026, 5.61, -14.084], [2.805, 0.26, -14.144], [1.265, 3.281, -14.143], [5.109, 7.19, -14.047], [0.486, 0.995, -14.034], [6.661, 4.05, -14.027], [3.572, 2.542, -14.009], [6.61, 4.199, -11.889], [4.337, 4.93, -11.87], [5.16, 7.049, -11.902], [7.426, 6.324, -11.847], [2.012, 5.619, -11.866], [0.464, 0.864, -11.815], [3.615, 2.686, -11.756], [2.855, 0.244, -11.336], [1.206, 3.278, -11.18], [5.909, 1.772, -11.065], [4.05, 4.918, -10.084], [7.684, 6.529, -10.058], [1.986, 5.747, -8.849], [5.128, 1.956, -8.79], [2.545, 1.961, -8.877], [5.821, 5.784, -8.726], [1.963, 0.033, -7.566], [1.912, 3.82, -7.513], [5.715, 0.043, -7.482], [5.817, 3.818, -7.467], [3.848, 3.871, -6.124], [3.82, -0.007, -6.096], [0.02, 3.834, -6.105], [0.007, 0.017, -6.168], [3.854, 5.781, -4.769], [3.854, 1.927, -4.769], [0.0, 5.781, -4.769], [0.0, 1.927, -4.769], [5.781, 1.927, -3.406], [5.781, 5.781, -3.406], [1.927, 1.927, -3.406], [1.927, 5.781, -3.406], [5.781, 3.854, -2.044], [5.781, 0.0, -2.044], [1.927, 3.854, -2.044], [1.927, 0.0, -2.044], [0.0, 0.0, -0.681], [0.0, 3.854, -0.681], [3.854, 0.0, -0.681], [3.854, 3.854, -0.681], [0.0, 1.927, 0.681], [0.0, 5.781, 0.681], [3.854, 1.927, 0.681], [3.854, 5.781, 0.681], [1.927, 5.781, 2.044], [1.927, 1.927, 2.044], [5.781, 5.781, 2.044], [5.781, 1.927, 2.044], [1.927, 0.0, 3.406], [1.927, 3.854, 3.406], [5.781, 0.0, 3.406], [5.781, 3.854, 3.406], [3.854, 3.854, 4.769], [3.854, 0.0, 4.769], [7.708, 3.854, 4.769], [7.708, 0.0, 4.769], [3.845, 5.785, 6.095], [3.876, 1.917, 6.143], [7.7, 5.794, 6.127], [7.697, 1.914, 6.187], [5.754, 5.738, 7.445], [1.936, 5.826, 7.452], [1.962, 1.934, 7.503], [5.756, 1.873, 7.576], [1.909, 3.908, 8.791], [5.676, 3.866, 8.869], [2.135, 0.014, 8.907], [5.797, 7.567, 8.929], [0.168, 7.59, 10.096], [7.666, 3.978, 10.127], [3.75, 4.468, 10.17], [3.985, 7.184, 10.485], [7.118, 1.823, 11.208], [1.056, 6.298, 12.14], [2.749, 3.22, 12.19], [5.791, 4.755, 12.411], [4.216, 0.131, 12.662], [3.49, 5.668, 12.856], [5.052, 2.295, 12.886], [1.948, 0.903, 12.91], [0.367, 3.86, 12.918], [6.455, 7.187, 12.953], [7.384, 1.651, 12.973], [1.946, 0.89, 15.087], [4.995, 2.442, 15.098], [6.545, 7.053, 15.111], [3.454, 5.528, 15.111], [0.4, 4.002, 15.132], [5.766, 4.751, 15.204], [4.206, 0.127, 15.21], [1.148, 6.274, 15.22], [7.331, 1.674, 15.211], [2.728, 3.249, 15.211], [6.549, 7.071, 17.482], [3.475, 5.53, 17.474], [0.38, 3.98, 17.474], [5.014, 2.439, 17.466], [1.922, 0.905, 17.475], [2.701, 3.21, 17.437], [7.326, 1.664, 17.488], [4.239, 0.127, 17.46], [1.154, 6.299, 17.443], [5.779, 4.755, 17.459], [4.236, 0.136, 19.785], [1.162, 6.291, 19.785], [5.781, 4.744, 19.784], [2.701, 3.214, 19.776], [7.323, 1.681, 19.793], [0.388, 3.982, 19.786], [5.011, 2.439, 19.782], [1.932, 0.892, 19.814], [6.552, 7.064, 19.829], [3.47, 5.527, 19.802]]}, "structure_relaxed_in_r2scan": {"lattice_angstrom": [[7.707, 0.0, 0.0], [0.0, 7.707, 0.0], [0.672, -2.415, 36.198]], "species": ["Zr", "Zr", "Zr", "C", "Zr", "Zr", "C", "C", "C", "C", "Zr", "C", "Zr", "C", "Zr", "Zr", "Zr", "P", "P", "P", "P", "P", "Ga", "Ga", "Ga", "Ga", "P", "P", "P", "P", "Ga", "Ga", "Ga", "Ga", "P", "P", "P", "P", "Ga", "Ga", "Ga", "Ga", "P", "P", "P", "P", "Ga", "Ga", "Ga", "Ga", "P", "P", "P", "P", "Ga", "Ga", "Ga", "Ga", "P", "P", "P", "P", "Ga", "Ga", "Ga", "Ga", "P", "P", "P", "P", "Ga", "Ga", "Ga", "Ga", "P", "P", "P", "P", "Ga", "Ga", "Ga", "Ga", "P", "P", "P", "P", "C", "Zr", "Zr", "Zr", "Zr", "Zr", "C", "C", "C", "C", "C", "C", "Zr", "Zr", "Zr", "Zr", "Zr", "Zr", "Zr", "Zr", "Zr", "Zr", "C", "C", "C", "C", "C", "Zr", "Zr", "Zr", "Zr", "Zr", "C", "C", "C", "C", "C"], "cartesian_positions_angstrom": [[5.882, 1.78, -14.166], [7.464, 6.407, -14.133], [4.294, 4.86, -14.128], [2.027, 5.628, -14.084], [2.811, 0.276, -14.154], [1.246, 3.289, -14.148], [5.106, 7.204, -14.05], [0.491, 1.001, -14.036], [6.657, 4.066, -14.032], [3.558, 2.562, -14.018], [6.605, 4.216, -11.873], [4.354, 4.935, -11.864], [5.166, 7.055, -11.894], [7.424, 6.341, -11.859], [2.012, 5.636, -11.861], [0.454, 0.859, -11.794], [3.613, 2.721, -11.758], [2.842, 0.262, -11.344], [1.218, 3.293, -11.186], [5.899, 1.782, -11.064], [4.056, 4.912, -10.077], [7.673, 6.518, -10.069], [1.987, 5.741, -8.881], [5.122, 1.94, -8.818], [2.584, 1.946, -8.85], [5.82, 5.789, -8.742], [1.962, 0.016, -7.573], [1.912, 3.827, -7.523], [5.724, 0.044, -7.481], [5.816, 3.808, -7.488], [3.853, 3.873, -6.138], [3.824, -0.01, -6.108], [0.016, 3.827, -6.122], [0.01, 0.017, -6.177], [3.854, 5.781, -4.769], [3.854, 1.927, -4.769], [0.0, 5.781, -4.769], [0.0, 1.927, -4.769], [5.781, 1.927, -3.406], [5.781, 5.781, -3.406], [1.927, 1.927, -3.406], [1.927, 5.781, -3.406], [5.781, 3.854, -2.044], [5.781, 0.0, -2.044], [1.927, 3.854, -2.044], [1.927, 0.0, -2.044], [0.0, 0.0, -0.681], [0.0, 3.854, -0.681], [3.854, 0.0, -0.681], [3.854, 3.854, -0.681], [0.0, 1.927, 0.681], [0.0, 5.781, 0.681], [3.854, 1.927, 0.681], [3.854, 5.781, 0.681], [1.927, 5.781, 2.044], [1.927, 1.927, 2.044], [5.781, 5.781, 2.044], [5.781, 1.927, 2.044], [1.927, 0.0, 3.406], [1.927, 3.854, 3.406], [5.781, 0.0, 3.406], [5.781, 3.854, 3.406], [3.854, 3.854, 4.769], [3.854, 0.0, 4.769], [7.708, 3.854, 4.769], [7.708, 0.0, 4.769], [3.847, 5.783, 6.096], [3.875, 1.916, 6.132], [7.706, 5.795, 6.122], [7.701, 1.915, 6.188], [5.761, 5.739, 7.447], [1.937, 5.83, 7.463], [1.971, 1.932, 7.515], [5.754, 1.877, 7.581], [1.925, 3.911, 8.798], [5.686, 3.872, 8.876], [2.13, 0.013, 8.922], [5.791, 7.569, 8.923], [0.156, 7.563, 10.118], [7.681, 3.944, 10.125], [3.764, 4.493, 10.187], [3.987, 7.196, 10.491], [7.088, 1.786, 11.218], [1.077, 6.3, 12.157], [2.735, 3.222, 12.21], [5.788, 4.761, 12.444], [4.218, 0.112, 12.645], [3.49, 5.665, 12.875], [5.055, 2.295, 12.889], [1.939, 0.906, 12.911], [0.354, 3.857, 12.923], [6.46, 7.205, 12.94], [7.389, 1.673, 12.978], [1.951, 0.905, 15.103], [4.996, 2.442, 15.114], [6.536, 7.062, 15.118], [3.459, 5.539, 15.13], [0.404, 4.003, 15.142], [5.76, 4.766, 15.215], [4.203, 0.133, 15.207], [1.151, 6.259, 15.218], [7.328, 1.67, 15.19], [2.728, 3.243, 15.221], [6.552, 7.077, 17.495], [3.474, 5.537, 17.48], [0.379, 3.974, 17.481], [5.019, 2.436, 17.48], [1.919, 0.906, 17.486], [2.696, 3.216, 17.443], [7.326, 1.675, 17.483], [4.242, 0.132, 17.456], [1.152, 6.308, 17.444], [5.786, 4.758, 17.459], [4.235, 0.143, 19.778], [1.162, 6.287, 19.773], [5.779, 4.745, 19.769], [2.702, 3.215, 19.769], [7.322, 1.686, 19.779], [0.385, 3.986, 19.796], [5.014, 2.452, 19.794], [1.931, 0.903, 19.816], [6.55, 7.073, 19.829], [3.466, 5.534, 19.81]]}}], "notes_on_the_results": {"notes": ["in cell 1 the two interfaces together are rich in the semiconductor's anions, as the search could choose among a face's endings and add atoms; a real contact with fewer to draw on could have another barrier", "the search could add or remove atoms at the chemical potentials given, as if from a reservoir, and the interface energy includes what that gained; had the two crystals been their only source, with pure elements left over, the same cells would give 1.24 J/m², or less if those elements reacted in turn"]}, "run_times": ["structure search with the learned potential PET-MAD, 3 runs (97 to 202 atoms): 555 to 1,008 s each on 16 vCPUs (AMD EPYC).", "r²SCAN relaxation in our DFT code (123 atoms): 326 s on 16 vCPUs (AMD EPYC).", "r²SCAN single point in our DFT code (123 atoms): 675 s on 16 vCPUs (Intel Xeon)."]}